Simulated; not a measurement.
{"material": "amorphous La₀.₇Ta₀.₃O₁.₈ on 4H-SiC", "family": "amorphous insulators on GaN and silicon carbide", "design": {"channel": "4H-SiC", "host": "La", "guest": "Ta", "share": 0.3, "nitrogen": 0}, "what": "one periodic stack of amorphous La₀.₇Ta₀.₃O₁.₈ and 4H-SiC(0001), with two interfaces", "formula": "La21Ta9C120H24O66Si120", "method": "Quenched from the melt with the learned potential PET-MAD, and partly relaxed in r²SCAN with the channel's inner planes held. The barriers use this stack's line-up, HSE06 edges for the channel, and dielectric-dependent PBE0 edges for the vibrating glass. The channel is two mirrored halves, whose backs are capped with hydrogen and face each other across a gap.", "check_against_measurements": {"summary": "Barriers for holes were compared with 18 photoemission values from three groups, mostly of simple oxides on GaN. A change of insulator within one group's values was 0.63 eV off, against 1.03 eV for predicting no change, but among the metal oxides alone it was hardly better than predicting no change. Barriers for electrons failed the same check (1.6 eV off, no better than no change), and oxynitrides, the interface's own dipole and the other properties are unchecked.", "properties": {"barrier for holes": {"bar": "missed, with an error in a change of 0.63 eV, where 0.5 was allowed and predicting no change gives 1.03", "least_change_taken_as_resolved": "0.65 eV"}}, "failed": {"barrier for electrons": "an error in a change of 1.63 eV, against a bar of 0.50 and 1.60 for predicting no change"}}, "known_limit": "Against 12 measured cases on GaN and SiC, ten of this method's conduction edges were within about 0.8 eV, as often high as low. MgO's was about 3 eV too low, and that of an oxide of Al and Ti 1.5 eV too high. So a change in the barrier for electrons between insulators was no better than predicting none.", "caveats": ["By our own rule, a cell is partly crystallised if its cations' strongest Bragg peak is over half a perfect crystal's. Glassy ones have 0.15 to 0.4 of it, and some lie between.", "The hybrid's gaps of these glasses can miss those of real films by about 2 eV either way. Silica's is 9.9 eV against a measured 8.9 (Afanas'ev and Stesmans, 2000), and MgO's barriers on GaN are 2.3 eV for holes and 0.1 for electrons, against a measured 1.2 and 2.8 (Supardan and colleagues, 2019)."], "quench_ps": 13.8, "partly_crystallised": false, "strongest_bragg_peak_of_the_cations": 0.342, "barriers_ev": {"electrons": 0.008, "holes": 2.525}, "r2scan_gap_at_one_k_point_ev": 1.12, "largest_force_left_ev_angstrom": 0.3, "structure_from_learned_potential": {"lattice_angstrom": [[9.228, 5.328, 0.0], [-9.228, 5.328, 0.0], [0.0, 0.0, 45.827]], "sites_fractional": [["Si", 0.0049, 0.4996, 0.5985], ["Si", 0.1665, 0.837, 0.5978], ["Si", 0.9938, 0.996, 0.5979], ["Si", 0.1658, 0.33, 0.5994], ["Si", 0.3345, 0.6755, 0.5977], ["Si", 0.3405, 0.1729, 0.5981], ["Si", 0.4985, 0.5051, 0.5992], ["Si", 0.6635, 0.8367, 0.5967], ["Si", 0.5016, 0.0042, 0.5964], ["Si", 0.6709, 0.3342, 0.5994], ["Si", 0.8325, 0.6647, 0.6007], ["Si", 0.8358, 0.1668, 0.5983], ["C", 0.1665, 0.67, 0.5844], ["C", 0.3337, 0.0029, 0.5841], ["C", 0.1668, 0.1645, 0.5853], ["C", 0.3309, 0.5028, 0.5856], ["C", 0.4988, 0.8368, 0.583], ["C", 0.5052, 0.3398, 0.585], ["C", 0.6679, 0.6686, 0.5854], ["C", 0.8326, 0.0007, 0.5835], ["C", 0.6693, 0.169, 0.5843], ["C", 0.8365, 0.5012, 0.5858], ["C", 0.9973, 0.831, 0.5852], ["C", 0.0022, 0.333, 0.5846], ["Si", 0.1664, 0.6671, 0.5431], ["Si", 0.3331, 0.0005, 0.5429], ["Si", 0.1665, 0.1663, 0.5435], ["Si", 0.3327, 0.5003, 0.5436], ["Si", 0.4996, 0.8338, 0.5424], ["Si", 0.5012, 0.3348, 0.5435], ["Si", 0.6672, 0.6665, 0.5436], ["Si", 0.8334, 0.0003, 0.5428], ["Si", 0.6673, 0.1674, 0.5431], ["Si", 0.8337, 0.5003, 0.5438], ["Si", 0.9991, 0.8324, 0.5434], ["Si", 0.0005, 0.3332, 0.5433], ["C", 0.1667, 0.5, 0.5294], ["C", 0.3333, 0.8333, 0.5294], ["C", 0.1667, 1.0, 0.5294], ["C", 0.3333, 0.3333, 0.5294], ["C", 0.5, 0.6667, 0.5294], ["C", 0.5, 0.1667, 0.5294], ["C", 0.6667, 0.5, 0.5294], ["C", 0.8333, 0.8333, 0.5294], ["C", 0.6667, 1.0, 0.5294], ["C", 0.8333, 0.3333, 0.5294], ["C", 0.0, 0.6667, 0.5294], ["C", 0.0, 0.1667, 0.5294], ["Si", 0.1667, 0.5, 0.4881], ["Si", 0.3333, 0.8333, 0.4881], ["Si", 0.1667, 1.0, 0.4881], ["Si", 0.3333, 0.3333, 0.4881], ["Si", 0.5, 0.6667, 0.4881], ["Si", 0.5, 0.1667, 0.4881], ["Si", 0.6667, 0.5, 0.4881], ["Si", 0.8333, 0.8333, 0.4881], ["Si", 0.6667, 1.0, 0.4881], ["Si", 0.8333, 0.3333, 0.4881], ["Si", 0.0, 0.6667, 0.4881], ["Si", 0.0, 0.1667, 0.4881], ["C", 0.1667, 0.6667, 0.4743], ["C", 0.3333, 0.0, 0.4743], ["C", 0.1667, 0.1667, 0.4743], ["C", 0.3333, 0.5, 0.4743], ["C", 0.5, 0.8333, 0.4743], ["C", 0.5, 0.3333, 0.4743], ["C", 0.6667, 0.6667, 0.4743], ["C", 0.8333, 0.0, 0.4743], ["C", 0.6667, 0.1667, 0.4743], ["C", 0.8333, 0.5, 0.4743], ["C", 0.0, 0.8333, 0.4743], ["C", 0.0, 0.3333, 0.4743], ["Si", 0.1667, 0.6667, 0.4331], ["Si", 0.3333, 0.0, 0.4331], ["Si", 0.1667, 0.1667, 0.4331], ["Si", 0.3333, 0.5, 0.4331], ["Si", 0.5, 0.8333, 0.4331], ["Si", 0.5, 0.3333, 0.4331], ["Si", 0.6667, 0.6667, 0.4331], ["Si", 0.8333, 0.0, 0.4331], ["Si", 0.6667, 0.1667, 0.4331], ["Si", 0.8333, 0.5, 0.4331], ["Si", 0.0, 0.8333, 0.4331], ["Si", 0.0, 0.3333, 0.4331], ["C", 1.0, 0.5, 0.4195], ["C", 0.1667, 0.8333, 0.4195], ["C", 0.0, 0.0, 0.4195], ["C", 0.1667, 0.3333, 0.4195], ["C", 0.3333, 0.6667, 0.4195], ["C", 0.3333, 0.1667, 0.4195], ["C", 0.5, 0.5, 0.4195], ["C", 0.6667, 0.8333, 0.4195], ["C", 0.5, 1.0, 0.4195], ["C", 0.6667, 0.3333, 0.4195], ["C", 0.8333, 0.6667, 0.4195], ["C", 0.8333, 0.1667, 0.4195], ["Si", 1.0, 0.5, 0.3782], ["Si", 0.1667, 0.8333, 0.3782], ["Si", 0.0, 0.0, 0.3782], ["Si", 0.1667, 0.3333, 0.3782], ["Si", 0.3333, 0.6667, 0.3782], ["Si", 0.3333, 0.1667, 0.3782], ["Si", 0.5, 0.5, 0.3782], ["Si", 0.6667, 0.8333, 0.3782], ["Si", 0.5, 1.0, 0.3782], ["Si", 0.6667, 0.3333, 0.3782], ["Si", 0.8333, 0.6667, 0.3782], ["Si", 0.8333, 0.1667, 0.3782], ["C", 0.1667, 0.6667, 0.3645], ["C", 0.3333, 0.0, 0.3645], ["C", 0.1667, 0.1667, 0.3645], ["C", 0.3333, 0.5, 0.3645], ["C", 0.5, 0.8333, 0.3645], ["C", 0.5, 0.3333, 0.3645], ["C", 0.6667, 0.6667, 0.3645], ["C", 0.8333, 0.0, 0.3645], ["C", 0.6667, 0.1667, 0.3645], ["C", 0.8333, 0.5, 0.3645], ["C", 0.0, 0.8333, 0.3645], ["C", 0.0, 0.3333, 0.3645], ["H", 0.1667, 0.6667, 0.3411], ["H", 0.3333, 0.0, 0.3411], ["H", 0.1667, 0.1667, 0.3411], ["H", 0.3333, 0.5, 0.3411], ["H", 0.5, 0.8333, 0.3411], ["H", 0.5, 0.3333, 0.3411], ["H", 0.6667, 0.6667, 0.3411], ["H", 0.8333, 0.0, 0.3411], ["H", 0.6667, 0.1667, 0.3411], ["H", 0.8333, 0.5, 0.3411], ["H", 0.0, 0.8333, 0.3411], ["H", 0.0, 0.3333, 0.3411], ["Si", 0.9975, 0.5028, 0.9987], ["Si", 0.1603, 0.8326, 0.9991], ["Si", 0.0008, 0.0027, 0.0003], ["Si", 0.1661, 0.3346, 0.9992], ["Si", 0.3375, 0.6686, 0.9989], ["Si", 0.3347, 0.1698, 0.9988], ["Si", 0.498, 0.497, 0.9998], ["Si", 0.6687, 0.8468, 0.0009], ["Si", 0.4961, 0.0003, 0.9999], ["Si", 0.6673, 0.3372, 1.0], ["Si", 0.8289, 0.6721, 0.9995], ["Si", 0.8354, 0.17, 0.0035], ["C", 0.1676, 0.6679, 0.0126], ["C", 0.3297, 0.0008, 0.0129], ["C", 0.1687, 0.1693, 0.0136], ["C", 0.3332, 0.5007, 0.0133], ["C", 0.4986, 0.8369, 0.0144], ["C", 0.5003, 0.3333, 0.0141], ["C", 0.6623, 0.6713, 0.0131], ["C", 0.8367, 0.005, 0.0154], ["C", 0.6651, 0.1683, 0.0136], ["C", 0.8318, 0.5042, 0.0135], ["C", 0.9971, 0.8343, 0.014], ["C", 0.001, 0.3383, 0.0138], ["Si", 0.1669, 0.6669, 0.0541], ["Si", 0.3323, 1.0, 0.0544], ["Si", 0.1676, 0.1672, 0.0546], ["Si", 0.3333, 0.5002, 0.0545], ["Si", 0.4992, 0.8335, 0.055], ["Si", 0.4999, 0.3332, 0.0549], ["Si", 0.6657, 0.6673, 0.0545], ["Si", 0.8341, 0.0008, 0.0558], ["Si", 0.6666, 0.1669, 0.0551], ["Si", 0.8332, 0.501, 0.0546], ["Si", 0.9996, 0.8333, 0.0548], ["Si", 0.0004, 0.3343, 0.055], ["C", 0.1667, 0.5, 0.0686], ["C", 0.3333, 0.8333, 0.0686], ["C", 0.1667, 1.0, 0.0686], ["C", 0.3333, 0.3333, 0.0686], ["C", 0.5, 0.6667, 0.0686], ["C", 0.5, 0.1667, 0.0686], ["C", 0.6667, 0.5, 0.0686], ["C", 0.8333, 0.8333, 0.0686], ["C", 0.6667, 1.0, 0.0686], ["C", 0.8333, 0.3333, 0.0686], ["C", 0.0, 0.6667, 0.0686], ["C", 0.0, 0.1667, 0.0686], ["Si", 0.1667, 0.5, 0.1099], ["Si", 0.3333, 0.8333, 0.1099], ["Si", 0.1667, 1.0, 0.1099], ["Si", 0.3333, 0.3333, 0.1099], ["Si", 0.5, 0.6667, 0.1099], ["Si", 0.5, 0.1667, 0.1099], ["Si", 0.6667, 0.5, 0.1099], ["Si", 0.8333, 0.8333, 0.1099], ["Si", 0.6667, 1.0, 0.1099], ["Si", 0.8333, 0.3333, 0.1099], ["Si", 0.0, 0.6667, 0.1099], ["Si", 0.0, 0.1667, 0.1099], ["C", 0.1667, 0.6667, 0.1236], ["C", 0.3333, 0.0, 0.1236], ["C", 0.1667, 0.1667, 0.1236], ["C", 0.3333, 0.5, 0.1236], ["C", 0.5, 0.8333, 0.1236], ["C", 0.5, 0.3333, 0.1236], ["C", 0.6667, 0.6667, 0.1236], ["C", 0.8333, 0.0, 0.1236], ["C", 0.6667, 0.1667, 0.1236], ["C", 0.8333, 0.5, 0.1236], ["C", 0.0, 0.8333, 0.1236], ["C", 0.0, 0.3333, 0.1236], ["Si", 0.1667, 0.6667, 0.1648], ["Si", 0.3333, 0.0, 0.1648], ["Si", 0.1667, 0.1667, 0.1648], ["Si", 0.3333, 0.5, 0.1648], ["Si", 0.5, 0.8333, 0.1648], ["Si", 0.5, 0.3333, 0.1648], ["Si", 0.6667, 0.6667, 0.1648], ["Si", 0.8333, 0.0, 0.1648], ["Si", 0.6667, 0.1667, 0.1648], ["Si", 0.8333, 0.5, 0.1648], ["Si", 0.0, 0.8333, 0.1648], ["Si", 0.0, 0.3333, 0.1648], ["C", 1.0, 0.5, 0.1784], ["C", 0.1667, 0.8333, 0.1784], ["C", 0.0, 0.0, 0.1784], ["C", 0.1667, 0.3333, 0.1784], ["C", 0.3333, 0.6667, 0.1784], ["C", 0.3333, 0.1667, 0.1784], ["C", 0.5, 0.5, 0.1784], ["C", 0.6667, 0.8333, 0.1784], ["C", 0.5, 1.0, 0.1784], ["C", 0.6667, 0.3333, 0.1784], ["C", 0.8333, 0.6667, 0.1784], ["C", 0.8333, 0.1667, 0.1784], ["Si", 1.0, 0.5, 0.2198], ["Si", 0.1667, 0.8333, 0.2198], ["Si", 0.0, 0.0, 0.2198], ["Si", 0.1667, 0.3333, 0.2198], ["Si", 0.3333, 0.6667, 0.2198], ["Si", 0.3333, 0.1667, 0.2198], ["Si", 0.5, 0.5, 0.2198], ["Si", 0.6667, 0.8333, 0.2198], ["Si", 0.5, 1.0, 0.2198], ["Si", 0.6667, 0.3333, 0.2198], ["Si", 0.8333, 0.6667, 0.2198], ["Si", 0.8333, 0.1667, 0.2198], ["C", 0.1667, 0.6667, 0.2335], ["C", 0.3333, 0.0, 0.2335], ["C", 0.1667, 0.1667, 0.2335], ["C", 0.3333, 0.5, 0.2335], ["C", 0.5, 0.8333, 0.2335], ["C", 0.5, 0.3333, 0.2335], ["C", 0.6667, 0.6667, 0.2335], ["C", 0.8333, 0.0, 0.2335], ["C", 0.6667, 0.1667, 0.2335], ["C", 0.8333, 0.5, 0.2335], ["C", 0.0, 0.8333, 0.2335], ["C", 0.0, 0.3333, 0.2335], ["H", 0.1667, 0.6667, 0.2569], ["H", 0.3333, 0.0, 0.2569], ["H", 0.1667, 0.1667, 0.2569], ["H", 0.3333, 0.5, 0.2569], ["H", 0.5, 0.8333, 0.2569], ["H", 0.5, 0.3333, 0.2569], ["H", 0.6667, 0.6667, 0.2569], ["H", 0.8333, 0.0, 0.2569], ["H", 0.6667, 0.1667, 0.2569], ["H", 0.8333, 0.5, 0.2569], ["H", 0.0, 0.8333, 0.2569], ["H", 0.0, 0.3333, 0.2569], ["Ta", 0.8964, 0.8947, 0.8761], ["O", 0.6798, 0.3295, 0.6353], ["La", 0.9001, 0.5916, 0.9291], ["O", 0.3271, 0.0078, 0.6854], ["La", 0.6979, 0.1469, 0.6689], ["O", 0.1571, 0.3282, 0.9644], ["La", 0.003, 0.8227, 0.7635], ["O", 0.9844, 0.7917, 0.8882], ["O", 0.4435, 0.8288, 0.7772], ["Ta", 0.411, 0.0154, 0.7842], ["O", 0.6533, 0.0025, 0.8571], ["O", 0.1844, 0.4594, 0.8534], ["La", 0.6446, 0.2733, 0.8466], ["O", 0.5332, 0.3818, 0.7411], ["La", 0.405, 0.4304, 0.8662], ["O", 0.5119, 0.1028, 0.748], ["O", 0.581, 0.0992, 0.8075], ["Ta", 0.3413, 0.8723, 0.6595], ["O", 0.2391, 0.9, 0.7523], ["O", 0.4575, 0.7378, 0.8339], ["O", 0.0227, 0.4999, 0.6342], ["Ta", 0.5136, 0.3208, 0.9341], ["O", 0.7519, 0.3729, 0.6956], ["La", 0.2292, 0.9861, 0.851], ["O", 0.4835, 0.6563, 0.8882], ["O", 0.9519, 0.7463, 0.8132], ["O", 0.41, 0.2111, 0.8541], ["La", 0.5886, 0.6078, 0.741], ["La", 0.3743, 0.8258, 0.7267], ["O", 0.1176, 0.5893, 0.9065], ["O", 0.357, 0.3117, 0.9103], ["O", 0.3374, 0.7023, 0.6336], ["Ta", 0.1241, 0.4309, 0.7371], ["O", 0.5052, 0.8953, 0.6834], ["O", 0.6194, 0.6228, 0.6927], ["O", 0.8311, 0.6594, 0.6374], ["O", 0.8243, 0.6254, 0.7436], ["La", 0.663, 0.9098, 0.8077], ["O", 0.0634, 0.4276, 0.6993], ["O", 0.9834, 0.5001, 0.9638], ["O", 0.8171, 0.6782, 0.9643], ["O", 0.6806, 0.8846, 0.9664], ["O", 0.4955, 0.0071, 0.6326], ["O", 0.1684, 0.3182, 0.6353], ["La", 0.7062, 0.1049, 0.9356], ["Ta", 0.9317, 0.0926, 0.7353], ["O", 0.3225, 0.1254, 0.7897], ["O", 0.3484, 0.1834, 0.9627], ["O", 0.5424, 0.8932, 0.9137], ["O", 0.6446, 0.5092, 0.8514], ["O", 0.6479, 0.4991, 0.9161], ["La", 0.7412, 0.3672, 0.7487], ["O", 0.8374, 0.1622, 0.6337], ["La", 0.3032, 0.8128, 0.9325], ["Ta", 0.0463, 0.4291, 0.8826], ["O", 0.2692, 0.8677, 0.8131], ["O", 0.9971, 0.0062, 0.9655], ["O", 0.3206, 0.3087, 0.6906], ["O", 0.3341, 0.8556, 0.8753], ["O", 0.6624, 0.3308, 0.964], ["O", 0.5652, 0.2031, 0.9126], ["O", 0.975, 0.9788, 0.6336], ["O", 0.9039, 0.2562, 0.7453], ["La", 0.9532, 0.5692, 0.6716], ["O", 0.3614, 0.6788, 0.9636], ["La", 0.3169, 0.1731, 0.7348], ["O", 0.1406, 0.2632, 0.7468], ["O", 0.6486, 0.8436, 0.6317], ["O", 0.8158, 0.9243, 0.9088], ["O", 0.8402, 0.9574, 0.7648], ["O", 0.1486, 0.8263, 0.9637], ["O", 0.8189, 0.0351, 0.7016], ["La", 0.7685, 0.8253, 0.6659], ["O", 0.1768, 0.8483, 0.6344], ["O", 0.3593, 0.1858, 0.6337], ["O", 0.3255, 0.5645, 0.7311], ["La", 0.2841, 0.5086, 0.6664], ["O", 0.4895, 0.5135, 0.635], ["O", 0.0964, 0.5474, 0.7643], ["La", 0.1174, 0.1639, 0.9308], ["La", 0.2469, 0.6536, 0.8086], ["O", 0.9812, 0.2676, 0.9065], ["O", 0.7376, 0.4481, 0.8027], ["La", 0.5544, 0.3974, 0.6689], ["O", 0.77, 0.8096, 0.8438], ["O", 0.0518, 0.012, 0.7231], ["O", 0.0635, 0.067, 0.8671], ["O", 0.6463, 0.6694, 0.7932], ["O", 0.4967, 0.004, 0.9644], ["O", 0.8793, 0.4157, 0.868], ["La", 0.1714, 0.1022, 0.6633], ["La", 0.5991, 0.6952, 0.9351], ["O", 0.5004, 0.4803, 0.9644], ["Ta", 0.7513, 0.6179, 0.8185], ["Ta", 0.4979, 0.8345, 0.8726], ["O", 0.2157, 0.7096, 0.6848]]}, "structure_after_r2scan": {"lattice_angstrom": [[9.228, 5.328, 0.0], [-9.228, 5.328, 0.0], [0.0, 0.0, 45.827]], "sites_fractional": [["Si", 0.0035, 0.4995, 0.5975], ["Si", 0.1654, 0.8358, 0.5969], ["Si", 0.9899, 0.992, 0.5971], ["Si", 0.1662, 0.3324, 0.5994], ["Si", 0.3321, 0.6735, 0.5981], ["Si", 0.3386, 0.1711, 0.5977], ["Si", 0.4997, 0.5032, 0.599], ["Si", 0.6636, 0.8377, 0.5972], ["Si", 0.4985, 0.0013, 0.5965], ["Si", 0.6701, 0.332, 0.5988], ["Si", 0.8332, 0.6625, 0.6], ["Si", 0.837, 0.1675, 0.5974], ["C", 0.1662, 0.6695, 0.5839], ["C", 0.333, 0.0023, 0.5837], ["C", 0.1646, 0.1637, 0.5856], ["C", 0.3323, 0.5029, 0.5857], ["C", 0.4977, 0.8348, 0.5834], ["C", 0.504, 0.3377, 0.5847], ["C", 0.6681, 0.669, 0.5857], ["C", 0.831, 1.0, 0.583], ["C", 0.6675, 0.166, 0.5843], ["C", 0.8347, 0.4992, 0.585], ["C", 0.9967, 0.8295, 0.5844], ["C", 0.0026, 0.3336, 0.584], ["Si", 0.1666, 0.6671, 0.5429], ["Si", 0.3332, 0.0004, 0.5428], ["Si", 0.166, 0.1659, 0.5437], ["Si", 0.3328, 0.5006, 0.5438], ["Si", 0.4994, 0.8334, 0.5427], ["Si", 0.5011, 0.3344, 0.5434], ["Si", 0.6673, 0.6669, 0.5438], ["Si", 0.8328, 1.0, 0.5426], ["Si", 0.6668, 0.1666, 0.5431], ["Si", 0.8334, 0.5, 0.5435], ["Si", 0.9989, 0.8319, 0.5431], ["Si", 0.0007, 0.3332, 0.5431], ["C", 0.1667, 0.5, 0.5294], ["C", 0.3333, 0.8333, 0.5294], ["C", 0.1667, 1.0, 0.5294], ["C", 0.3333, 0.3333, 0.5294], ["C", 0.5, 0.6667, 0.5294], ["C", 0.5, 0.1667, 0.5294], ["C", 0.6667, 0.5, 0.5294], ["C", 0.8333, 0.8333, 0.5294], ["C", 0.6667, 1.0, 0.5294], ["C", 0.8333, 0.3333, 0.5294], ["C", 0.0, 0.6667, 0.5294], ["C", 0.0, 0.1667, 0.5294], ["Si", 0.1667, 0.5, 0.4881], ["Si", 0.3333, 0.8333, 0.4881], ["Si", 0.1667, 1.0, 0.4881], ["Si", 0.3333, 0.3333, 0.4881], ["Si", 0.5, 0.6667, 0.4881], ["Si", 0.5, 0.1667, 0.4881], ["Si", 0.6667, 0.5, 0.4881], ["Si", 0.8333, 0.8333, 0.4881], ["Si", 0.6667, 1.0, 0.4881], ["Si", 0.8333, 0.3333, 0.4881], ["Si", 0.0, 0.6667, 0.4881], ["Si", 0.0, 0.1667, 0.4881], ["C", 0.1667, 0.6667, 0.4743], ["C", 0.3333, 0.0, 0.4743], ["C", 0.1667, 0.1667, 0.4743], ["C", 0.3333, 0.5, 0.4743], ["C", 0.5, 0.8333, 0.4743], ["C", 0.5, 0.3333, 0.4743], ["C", 0.6667, 0.6667, 0.4743], ["C", 0.8333, 0.0, 0.4743], ["C", 0.6667, 0.1667, 0.4743], ["C", 0.8333, 0.5, 0.4743], ["C", 0.0, 0.8333, 0.4743], ["C", 0.0, 0.3333, 0.4743], ["Si", 0.1667, 0.6667, 0.4331], ["Si", 0.3333, 0.0, 0.4331], ["Si", 0.1667, 0.1667, 0.4331], ["Si", 0.3333, 0.5, 0.4331], ["Si", 0.5, 0.8333, 0.4331], ["Si", 0.5, 0.3333, 0.4331], ["Si", 0.6667, 0.6667, 0.4331], ["Si", 0.8333, 0.0, 0.4331], ["Si", 0.6667, 0.1667, 0.4331], ["Si", 0.8333, 0.5, 0.4331], ["Si", 0.0, 0.8333, 0.4331], ["Si", 0.0, 0.3333, 0.4331], ["C", 1.0, 0.5, 0.4195], ["C", 0.1667, 0.8333, 0.4195], ["C", 0.0, 0.0, 0.4195], ["C", 0.1667, 0.3333, 0.4195], ["C", 0.3333, 0.6667, 0.4195], ["C", 0.3333, 0.1667, 0.4195], ["C", 0.5, 0.5, 0.4195], ["C", 0.6667, 0.8333, 0.4195], ["C", 0.5, 1.0, 0.4195], ["C", 0.6667, 0.3333, 0.4195], ["C", 0.8333, 0.6667, 0.4195], ["C", 0.8333, 0.1667, 0.4195], ["Si", 1.0, 0.5, 0.3782], ["Si", 0.1667, 0.8333, 0.3782], ["Si", 0.0, 0.0, 0.3782], ["Si", 0.1667, 0.3333, 0.3782], ["Si", 0.3333, 0.6667, 0.3782], ["Si", 0.3333, 0.1667, 0.3782], ["Si", 0.5, 0.5, 0.3782], ["Si", 0.6667, 0.8333, 0.3782], ["Si", 0.5, 1.0, 0.3782], ["Si", 0.6667, 0.3333, 0.3782], ["Si", 0.8333, 0.6667, 0.3782], ["Si", 0.8333, 0.1667, 0.3782], ["C", 0.1667, 0.6667, 0.3645], ["C", 0.3333, 0.0, 0.3645], ["C", 0.1667, 0.1667, 0.3645], ["C", 0.3333, 0.5, 0.3645], ["C", 0.5, 0.8333, 0.3645], ["C", 0.5, 0.3333, 0.3645], ["C", 0.6667, 0.6667, 0.3645], ["C", 0.8333, 0.0, 0.3645], ["C", 0.6667, 0.1667, 0.3645], ["C", 0.8333, 0.5, 0.3645], ["C", 0.0, 0.8333, 0.3645], ["C", 0.0, 0.3333, 0.3645], ["H", 0.1667, 0.6667, 0.3411], ["H", 0.3333, 0.0, 0.3411], ["H", 0.1667, 0.1667, 0.3411], ["H", 0.3333, 0.5, 0.3411], ["H", 0.5, 0.8333, 0.3411], ["H", 0.5, 0.3333, 0.3411], ["H", 0.6667, 0.6667, 0.3411], ["H", 0.8333, 0.0, 0.3411], ["H", 0.6667, 0.1667, 0.3411], ["H", 0.8333, 0.5, 0.3411], ["H", 0.0, 0.8333, 0.3411], ["H", 0.0, 0.3333, 0.3411], ["Si", 0.0013, 0.5042, 0.9987], ["Si", 0.1634, 0.8327, 0.9989], ["Si", 0.0004, 0.9992, 0.9998], ["Si", 0.166, 0.3302, 0.9984], ["Si", 0.3387, 0.6628, 0.9998], ["Si", 0.3324, 0.1643, 0.0], ["Si", 0.4952, 0.4903, 0.9993], ["Si", 0.666, 0.8406, 0.0007], ["Si", 0.4921, 0.9927, 0.9992], ["Si", 0.6669, 0.3342, 0.9995], ["Si", 0.8287, 0.668, 0.9985], ["Si", 0.8347, 0.1672, 0.0086], ["C", 0.1698, 0.667, 0.0127], ["C", 0.3304, 0.9982, 0.0135], ["C", 0.1666, 0.1657, 0.0135], ["C", 0.3316, 0.4944, 0.0135], ["C", 0.4986, 0.8329, 0.0145], ["C", 0.5004, 0.3294, 0.0141], ["C", 0.6617, 0.6668, 0.0123], ["C", 0.8353, 0.0008, 0.0151], ["C", 0.6643, 0.1643, 0.0126], ["C", 0.8325, 0.5012, 0.0127], ["C", 0.9967, 0.8311, 0.0132], ["C", 0.0012, 0.336, 0.0132], ["Si", 0.1674, 0.6672, 0.0542], ["Si", 0.3321, 0.9989, 0.0546], ["Si", 0.1674, 0.1665, 0.0546], ["Si", 0.3333, 0.4987, 0.0545], ["Si", 0.4988, 0.8326, 0.055], ["Si", 0.5001, 0.333, 0.0549], ["Si", 0.665, 0.6662, 0.0542], ["Si", 0.8338, 0.9994, 0.0562], ["Si", 0.6654, 0.1661, 0.0555], ["Si", 0.8332, 0.501, 0.0542], ["Si", 0.9997, 0.8327, 0.0544], ["Si", 0.0012, 0.3347, 0.0554], ["C", 0.1667, 0.5, 0.0686], ["C", 0.3333, 0.8333, 0.0686], ["C", 0.1667, 1.0, 0.0686], ["C", 0.3333, 0.3333, 0.0686], ["C", 0.5, 0.6667, 0.0686], ["C", 0.5, 0.1667, 0.0686], ["C", 0.6667, 0.5, 0.0686], ["C", 0.8333, 0.8333, 0.0686], ["C", 0.6667, 1.0, 0.0686], ["C", 0.8333, 0.3333, 0.0686], ["C", 0.0, 0.6667, 0.0686], ["C", 0.0, 0.1667, 0.0686], ["Si", 0.1667, 0.5, 0.1099], ["Si", 0.3333, 0.8333, 0.1099], ["Si", 0.1667, 1.0, 0.1099], ["Si", 0.3333, 0.3333, 0.1099], ["Si", 0.5, 0.6667, 0.1099], ["Si", 0.5, 0.1667, 0.1099], ["Si", 0.6667, 0.5, 0.1099], ["Si", 0.8333, 0.8333, 0.1099], ["Si", 0.6667, 1.0, 0.1099], ["Si", 0.8333, 0.3333, 0.1099], ["Si", 0.0, 0.6667, 0.1099], ["Si", 0.0, 0.1667, 0.1099], ["C", 0.1667, 0.6667, 0.1236], ["C", 0.3333, 0.0, 0.1236], ["C", 0.1667, 0.1667, 0.1236], ["C", 0.3333, 0.5, 0.1236], ["C", 0.5, 0.8333, 0.1236], ["C", 0.5, 0.3333, 0.1236], ["C", 0.6667, 0.6667, 0.1236], ["C", 0.8333, 0.0, 0.1236], ["C", 0.6667, 0.1667, 0.1236], ["C", 0.8333, 0.5, 0.1236], ["C", 0.0, 0.8333, 0.1236], ["C", 0.0, 0.3333, 0.1236], ["Si", 0.1667, 0.6667, 0.1648], ["Si", 0.3333, 0.0, 0.1648], ["Si", 0.1667, 0.1667, 0.1648], ["Si", 0.3333, 0.5, 0.1648], ["Si", 0.5, 0.8333, 0.1648], ["Si", 0.5, 0.3333, 0.1648], ["Si", 0.6667, 0.6667, 0.1648], ["Si", 0.8333, 0.0, 0.1648], ["Si", 0.6667, 0.1667, 0.1648], ["Si", 0.8333, 0.5, 0.1648], ["Si", 0.0, 0.8333, 0.1648], ["Si", 0.0, 0.3333, 0.1648], ["C", 1.0, 0.5, 0.1784], ["C", 0.1667, 0.8333, 0.1784], ["C", 0.0, 0.0, 0.1784], ["C", 0.1667, 0.3333, 0.1784], ["C", 0.3333, 0.6667, 0.1784], ["C", 0.3333, 0.1667, 0.1784], ["C", 0.5, 0.5, 0.1784], ["C", 0.6667, 0.8333, 0.1784], ["C", 0.5, 1.0, 0.1784], ["C", 0.6667, 0.3333, 0.1784], ["C", 0.8333, 0.6667, 0.1784], ["C", 0.8333, 0.1667, 0.1784], ["Si", 1.0, 0.5, 0.2198], ["Si", 0.1667, 0.8333, 0.2198], ["Si", 0.0, 0.0, 0.2198], ["Si", 0.1667, 0.3333, 0.2198], ["Si", 0.3333, 0.6667, 0.2198], ["Si", 0.3333, 0.1667, 0.2198], ["Si", 0.5, 0.5, 0.2198], ["Si", 0.6667, 0.8333, 0.2198], ["Si", 0.5, 1.0, 0.2198], ["Si", 0.6667, 0.3333, 0.2198], ["Si", 0.8333, 0.6667, 0.2198], ["Si", 0.8333, 0.1667, 0.2198], ["C", 0.1667, 0.6667, 0.2335], ["C", 0.3333, 0.0, 0.2335], ["C", 0.1667, 0.1667, 0.2335], ["C", 0.3333, 0.5, 0.2335], ["C", 0.5, 0.8333, 0.2335], ["C", 0.5, 0.3333, 0.2335], ["C", 0.6667, 0.6667, 0.2335], ["C", 0.8333, 0.0, 0.2335], ["C", 0.6667, 0.1667, 0.2335], ["C", 0.8333, 0.5, 0.2335], ["C", 0.0, 0.8333, 0.2335], ["C", 0.0, 0.3333, 0.2335], ["H", 0.1667, 0.6667, 0.2569], ["H", 0.3333, 0.0, 0.2569], ["H", 0.1667, 0.1667, 0.2569], ["H", 0.3333, 0.5, 0.2569], ["H", 0.5, 0.8333, 0.2569], ["H", 0.5, 0.3333, 0.2569], ["H", 0.6667, 0.6667, 0.2569], ["H", 0.8333, 0.0, 0.2569], ["H", 0.6667, 0.1667, 0.2569], ["H", 0.8333, 0.5, 0.2569], ["H", 0.0, 0.8333, 0.2569], ["H", 0.0, 0.3333, 0.2569], ["Ta", 0.8759, 0.8553, 0.8769], ["O", 0.6784, 0.3247, 0.6345], ["La", 0.8595, 0.5358, 0.9297], ["O", 0.3259, 0.017, 0.684], ["La", 0.6911, 0.1127, 0.6668], ["O", 0.1545, 0.3223, 0.9634], ["La", 0.9771, 0.7931, 0.756], ["O", 0.9103, 0.7202, 0.8934], ["O", 0.4267, 0.8129, 0.7784], ["Ta", 0.4246, 0.0204, 0.7817], ["O", 0.6248, 0.9631, 0.8541], ["O", 0.2043, 0.3993, 0.8697], ["La", 0.6773, 0.2665, 0.8351], ["O", 0.5343, 0.3492, 0.7272], ["La", 0.4447, 0.416, 0.8693], ["O", 0.5045, 0.0606, 0.7416], ["O", 0.6169, 0.0936, 0.7977], ["Ta", 0.3253, 0.8677, 0.6602], ["O", 0.2303, 0.8915, 0.7572], ["O", 0.4249, 0.6955, 0.8323], ["O", 0.0192, 0.5003, 0.6328], ["Ta", 0.4908, 0.2832, 0.9348], ["O", 0.7462, 0.3276, 0.6937], ["La", 0.273, 0.0, 0.8622], ["O", 0.528, 0.6524, 0.8841], ["O", 0.9786, 0.7078, 0.8075], ["O", 0.4513, 0.2105, 0.8507], ["La", 0.5722, 0.5658, 0.7376], ["La", 0.3559, 0.7992, 0.7277], ["O", 0.0713, 0.5509, 0.9031], ["O", 0.3339, 0.2399, 0.9077], ["O", 0.3303, 0.6973, 0.634], ["Ta", 0.1271, 0.4153, 0.7364], ["O", 0.4815, 0.8696, 0.684], ["O", 0.5757, 0.6037, 0.6901], ["O", 0.8327, 0.6529, 0.6366], ["O", 0.8243, 0.6104, 0.7299], ["La", 0.6411, 0.87, 0.8049], ["O", 0.077, 0.425, 0.6988], ["O", 0.0034, 0.5102, 0.9634], ["O", 0.8119, 0.6644, 0.9629], ["O", 0.6798, 0.876, 0.9658], ["O", 0.4855, 0.9987, 0.6328], ["O", 0.1743, 0.3277, 0.6353], ["La", 0.6784, 0.0557, 0.9314], ["Ta", 0.9311, 0.0775, 0.7329], ["O", 0.3994, 0.1779, 0.7809], ["O", 0.3392, 0.1694, 0.9639], ["O", 0.5017, 0.8433, 0.9128], ["O", 0.6841, 0.4959, 0.8474], ["O", 0.607, 0.4609, 0.9135], ["La", 0.7231, 0.3182, 0.7439], ["O", 0.8464, 0.1671, 0.6327], ["La", 0.2629, 0.7484, 0.9338], ["Ta", 0.0344, 0.388, 0.8821], ["O", 0.3032, 0.9197, 0.8166], ["O", 0.9891, 0.001, 0.9649], ["O", 0.309, 0.3023, 0.689], ["O", 0.3023, 0.7996, 0.8741], ["O", 0.6624, 0.3269, 0.9632], ["O", 0.551, 0.1727, 0.9138], ["O", 0.963, 0.9667, 0.6325], ["O", 0.9085, 0.2447, 0.743], ["La", 0.9411, 0.5401, 0.6718], ["O", 0.3634, 0.6607, 0.9645], ["La", 0.3087, 0.1445, 0.7301], ["O", 0.139, 0.2406, 0.7442], ["O", 0.6539, 0.8506, 0.6326], ["O", 0.793, 0.91, 0.9059], ["O", 0.8337, 0.9419, 0.7619], ["O", 0.1589, 0.8324, 0.9635], ["O", 0.8249, 0.0216, 0.6983], ["La", 0.7611, 0.7951, 0.6647], ["O", 0.1737, 0.8475, 0.6332], ["O", 0.3536, 0.1827, 0.6333], ["O", 0.331, 0.548, 0.7303], ["La", 0.3147, 0.5198, 0.6679], ["O", 0.4972, 0.5081, 0.6349], ["O", 0.1094, 0.5442, 0.7624], ["La", 0.0991, 0.152, 0.9294], ["La", 0.2127, 0.6786, 0.8077], ["O", 0.9308, 0.2333, 0.9079], ["O", 0.7432, 0.4368, 0.7943], ["La", 0.5408, 0.3642, 0.6684], ["O", 0.791, 0.7946, 0.8387], ["O", 0.0437, 0.9873, 0.7199], ["O", 0.0619, 0.0139, 0.8737], ["O", 0.6812, 0.6647, 0.7871], ["O", 0.4875, 0.988, 0.9641], ["O", 0.9202, 0.3764, 0.8506], ["La", 0.1545, 0.1122, 0.6605], ["La", 0.5977, 0.6791, 0.9356], ["O", 0.4916, 0.4649, 0.9639], ["Ta", 0.7768, 0.6079, 0.8143], ["Ta", 0.4775, 0.7932, 0.8702], ["O", 0.1919, 0.7141, 0.6864]]}, "definitions": "The barrier for holes is the channel's valence edge less the insulator's, and that for electrons is the insulator's conduction edge less the channel's. By our own rule, the glass's valence edge passes over one filled level for every 20 anions, which in oxides usually puts it 0.2 to 0.7 eV under the highest, and with nitrogen can put it further. Its conduction edge passes over up to as many empty levels that are spread over fewer than ten atoms.", "run_times": ["r²SCAN and HSE06 on the channel's crystal (8 atoms): 8 s on 16 vCPUs (Intel Xeon).", "melt, quench and vibrations of the glass with PET-MAD, 6 runs (95 atoms): 2,157 to 3,503 s each on 4 vCPUs (AMD EPYC).", "r²SCAN relaxation of the glass in the DFT code, 6 runs (95 atoms): 153 to 1,189 s each on 16 vCPUs (AMD EPYC, Intel Xeon).", "levels of the glass in the DFT code, once with HSE06 and twice with dielectric-dependent PBE0, 6 runs (95 atoms): 379 to 467 s each on 16 vCPUs (AMD EPYC, Intel Xeon).", "melt and quench of the insulator on the channel with PET-MAD, 10 runs (264 atoms): 1,198 to 1,435 s each on 16 vCPUs (AMD EPYC).", "r²SCAN relaxation of the stack in the DFT code, 10 runs (360 atoms): 215 to 1,100 s each on 16 vCPUs (AMD EPYC, Intel Xeon)."]}